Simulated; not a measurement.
{"formula": "RuAsSe", "space_group": "P2_1", "property": "point defect", "of": {"defect": "O on Se's site", "site": ["Se", "2a", 0.1603, 0.3748, 0.5672]}, "method": {"name": "r²SCAN supercell at one k-point, searched from several starting structures in PBEsol, corrected for its size, and set against HSE06's band edges", "program": "VASP 6.6.1, with our DFT code for the band edges and the permittivity, and pydefect 0.10.1 for the correction"}, "notes": ["O₂ is taken as no richer than at 1000 K and 1 bar, and all else is at 0 K."], "structure": {"cell": {"a": 6.12, "b": 6.09, "c": 6.201, "beta": 112.98}, "sites": [["Ru", "2a", 0.2243, 0, 0.4571], ["Ru", "2a", 0.2247, 0.4985, 0.9591], ["As", "2a", 0.1553, 0.1397, 0.0737], ["As", "2a", 0.3501, 0.6332, 0.3758], ["Se", "2a", 0.1603, 0.3748, 0.5672], ["Se", "2a", 0.3461, 0.8808, 0.8799]], "relaxed_in": "r²SCAN", "starting_structure": "a calculated one from the Open Quantum Materials Database"}, "values": {"host_band_gap_eV": 1.69, "stable_charges": [0, -1, -2], "transition_levels": [{"charges": "0/-1", "above_valence_band_eV": 1.28, "below_conduction_band_eV": 0.41}, {"charges": "-1/-2", "above_valence_band_eV": 1.37, "below_conduction_band_eV": 0.32}], "formation_energy_with_fermi_level_at_valence_band_top_eV": {"+2": 1.84, "+1": 1.54, "0": 1.48, "-1": 2.76, "-2": 4.13}, "formation_energy_with_fermi_level_in_mid_gap_eV": 1.48, "growth_for_these_energies": {"favours_the_defect": "most", "chemical_potentials_from_elements_at_0_K_eV": {"O": -1.71, "Se": -0.78}, "in_equilibrium_with": ["solid RuAs₂ from the Materials Project", "solid RuO₂ from the Materials Project"]}, "unpaired_electrons": {"0": 0, "-1": 1, "-2": 0}, "capture_of_a_carrier": {"charge_before": -1, "captures": "hole", "zero_phonon_line_eV": 1.28, "relaxation_energy_eV": 0.31, "mean_phonon_energy_meV": 26, "huang_rhys_factor": 11.8, "classical_barrier_to_nonradiative_capture_eV": 0.76, "emission_peak_if_radiative_eV": 0.97, "emission_width_at_300_K_eV": 0.31}}, "ground_state": {"method": "r²SCAN", "program": "our DFT code", "energy_above_hull_meV_per_atom": 33, "magnetic_order": "none"}, "notes_on_the_results": {"notes": ["Charges from +2 to −2 were calculated, in a supercell of 72 atoms whose images lie 11.5 Å apart. There, at one mean-value k-point, away from Γ, VASP relaxed 17 defect structures with PBEsol, and then, with r²SCAN, the best at each charge that the defect held. A relaxation stops, often at its first step in the second functional, once it is predicted to gain under 4 meV more in the first or 8 meV in the second, and that gain is counted. One that runs out of steps may have up to 50 meV left. The size correction (after Kumagai and Oba) uses a static permittivity of 23 to 26 by axis. Of two sites it is on the one that is lowest at a charge of 0, by 0.26 eV in PBEsol. Its other charges were started only there, and on another site its levels may differ.", "Aligned by the mean electrostatic potential, HSE06's valence-band top lies 0.40 eV below r²SCAN's, and its conduction-band bottom 0.24 eV above r²SCAN's, whose gap is 1.04 eV with the supercell's settings. Unless it is said below, a deep level stays put while those edges move, so its depth changes by that edge's shift.", "No positive state was found to be stable in the gap (though the crossing (+1/0) lies only 0.06 eV inside the valence band).", "At a charge of 0, it has 3 Ru at 2.13 to 2.63 Å and 1 As at 2.43 Å, where Se had 3 Ru at 2.42 to 2.46 Å and 1 As at 2.51 Å. At a charge of −1, with one unpaired electron and 70% of the atoms' spin on two Ru, it has 1 As at 1.95 Å and 3 Ru at 2.41 to 2.57 Å, where Se had 3 Ru at 2.42 to 2.46 Å and 1 As at 2.51 Å. At a charge of −2, it has 1 As at 1.86 Å and 1 Ru at 2.44 Å, where Se had 3 Ru at 2.42 to 2.46 Å and 1 As at 2.51 Å (of which 2 Ru are now 2.69 to 2.79 Å away), and lies 0.3 Å off the site.", "At a charge of −1 the defect can capture a hole from the valence-band top, which frees 1.28 eV. The atoms then move, by 3.3 amu^½ Å in mass-weighted distance, and give 0.31 eV to phonons, so the emission peaks at 0.97 eV. Of that relaxation, 0.02 eV is the correction for the cell's size, mostly for the ions' polarisation beyond it. The motion and its forces are only those within the cell. By the forces that set off that motion, the phonons' mean energy is 26 meV, and so the Huang–Rhys factor is 12. That makes the band 0.21 eV wide at half its height in the cold, and 0.31 eV at 300 K. The two states' parabolas cross 0.76 eV up, which is the classical barrier to capture without light. Any error in HSE06's gap passes into these energies. Stiff modes rule the phonons' mean energy, so the Huang–Rhys factor is a lower bound. In our tests in GaN, this method's emission peaks were 0.15 to 0.9 eV too low.", "At a charge of +2 and +1, where it isn't stable, the last carriers may be the band's own, which only so small a cell holds near the defect. The charge −1 is stable by only 0.04 eV, which is within this method's error, so it may not be stable at all. An electron that might trap itself beside it wasn't sought. Only the nearest neighbours are listed, so longer bonds may be left out.", "The remaining notes are on the crystal's structure and ground state.", "The crystal lies 33 meV per atom above another structure of this formula, one from our own calculations in space group P2_1/c.", "At its size, the gap in r²SCAN is typically 20 to 40% too narrow, by our tests, and can be under half the real one."], "on_the_method": {"known_error": "This sort of defect wasn't checked systematically, but donors' levels deeper than 0.1 eV were 0.4 eV from measured ones on average, and anion vacancies' 0.6 eV; formation energies were 0.5 eV off for Schottky and Frenkel pairs, nearly all in halides, and a like calculation of neutral oxygen vacancies was 0.8 eV off."}}, "run_times": {"this_property": ["Our DFT code, r²SCAN single point (12 atoms, 48 k-points): 19 s on 4 vCPUs (Intel Xeon).", "Our DFT code, HSE06 single point with band energies (12 atoms, 72 k-points, bands at 6 k-points): 4.7 min on 16 vCPUs (Intel Xeon).", "Our DFT code, r²SCAN single point with band energies (12 atoms, 96 k-points, bands at 4 k-points): 29 s on 4 vCPUs (Intel Xeon).", "Our DFT code, r²SCAN DFPT Γ-point phonons, permittivity and Born charges with their ground state (12 atoms, 5×5×5 k-mesh, further k-points of its own for the field's response): 3.1 min on 16 vCPUs (Intel Xeon).", "pydefect, finite-size charge corrections, 18 runs: 2 to 4 s each on 4 vCPUs, summing to 42 s.", "Its runs, timed or not, include those on the perfect crystal, and any on an element, but not those behind its hull of competing phases."]}}